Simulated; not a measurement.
{"formula": "Ag2ScTi2S6", "space_group": "P-31m", "property": "band gap", "method": {"name": "HSE06, without phonons or spin–orbit coupling", "program": "dft", "known_error": "In our tests on 44 magnetic insulators of 3d metals, HSE06 missed the measured gap, mostly an edge of absorption, by 0.7 eV on average, and was usually too wide."}, "notes": ["Whether the gap is direct is judged in the zone of the magnetic cell, which is twice as large as the crystal's primitive cell and folds its bands.", "HSE06 can hold up moments and open a false gap in a compound that is really a metal, as many with one d electron or a mixed valence are.", "The remaining notes are on the crystal's structure and ground state.", "Without a U, r²SCAN can turn an insulating sulfide or selenide with moments into a metal, as r²SCAN did GaV₄S₈ in our tests, though most such metals had no gap in HSE06 either."], "caution": "Some of these results are doubtful; see the notes after them.", "structure": {"cell": {"a": 6.182, "c": 6.459}, "sites": [["Ag", "2c", "1/3", "2/3", 0], ["Sc", "1b", 0, 0, 0.5], ["Ti", "2d", "1/3", "2/3", 0.5], ["S", "6k", 0.3422, 0, 0.2808]], "relaxed_in": "r²SCAN", "starting_structure": "a calculated one from the Alexandria database"}, "values": {"band_gap_eV": 0.5, "gap_type": "direct", "least_direct_gap_eV": 0.5, "sizes_of_the_largest_moments_within_atomic_spheres_μB": {"Ti": 0.74}}, "ground_state": {"method": "r²SCAN", "program": "dft", "energy_above_hull_meV_per_atom": 47, "band_gap_eV": 0.0, "magnetic_order": "antiferromagnetic"}, "notes_on_the_results": {"notes": ["HSE06's state is the lower of two that were found with the d or f orbitals filled differently, by 20 meV per atom.", "The remaining notes are on the crystal's structure and ground state.", "DFT often gives a metal weak moments that the real one lacks, so this one's may not be real.", "The ground state's Fermi level lies about 0.3 eV above a gap of about 0.6 eV, with 2 electrons between them for every 22 atoms."]}, "run_times": {"this_property": ["HSE06 single point with band energies, 3 runs (22 atoms, 48 k-points, spin-polarised): from 2.3 min to 2.7 min (both of those: bands at 5 k-points) on 32 vCPUs (AMD EPYC), summing to 7.8 min.", "PBEsol+U single point, 4 runs (22 atoms, 12 k-points, spin-polarised): 12 s to 2.6 min each on 4 vCPUs (AMD EPYC), summing to 4.3 min.", "PBEsol+U search for the lowest filling of the orbitals (22 atoms, 12 k-points, spin-polarised, light settings): 9.6 min on 4 vCPUs (AMD EPYC).", "PBEsol+U single point (22 atoms, 12 k-points, spin-polarised): 18 s on 4 vCPUs (AMD EPYC).", "Together these used 5.1 vCPU-hours."]}}